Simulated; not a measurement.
{"formula": "Y3IrAg2In3", "space_group": "P-62m", "property": "orbital make-up of the electronic states", "method": {"name": "r²SCAN, with Löwdin's projections of the states", "program": "our DFT code", "known_error": "In our tests on 61 crystals, our DFT code and VASP agreed within 0.05 eV on a centre and 1 point on a share nine times in ten, but another choice of orbitals often changes a share by 10 to 60% of itself, and typically moves a centre by 0.1 eV, or by 0.3 for an early metal's d and 0.7 for a metal's p."}, "notes": ["Our DFT code projects the states on free atoms' orbitals, made orthogonal by Löwdin's method, and our own script averages over energy, so counts and shares are approximate.", "A shell's centre is the mean energy of the middle 80% of its filled states, over all its element's atoms, and its marks are the means around their 10% and 90% points. Its count includes its share of the bonds, so a formally empty shell has one too.", "Energies are from the Fermi level, and states are counted down to −12 eV, or −17 for Y 4d, In 5s and In 5p. A shell may have gaps between its marks, so its centre is a mean and needn't be a level. Weight in a distant band can pull a mark far out, and the centre too.", "Densities of states are of both spins, and are converged to about 5%, except beside narrow peaks and in dips. Those at the Fermi level are averaged over about 0.1 eV, so beside a steep edge they take in its tail.", "The rest of the states lies in shells that aren't named, such as most elements' outer s, or in no orbital, as between the atoms. Most metals' empty p shells aren't projected on, so their neighbours' counts and shares take in part of that weight.", "The d shell of Y is wide enough to take in part of the neighbours' states, so its weight in the filled states and at the Fermi level can be too high.", "These states are calculated without spin–orbit coupling, which would split In 5p and Ir 5d."], "structure": {"cell": {"a": 7.666, "c": 4.004}, "sites": [["Y", "3f", 0.3915, 0, 0], ["Ir", "1a", 0, 0, 0], ["Ag", "2d", "1/3", "2/3", 0.5], ["In", "3g", 0.7452, 0, 0.5]], "relaxed_in": "r²SCAN", "starting_structure": "a calculated one from the Open Quantum Materials Database"}, "values": {"filled_shells": {"Y 4d": {"electrons_per_atom": 2.0, "centre_eV": -2.08, "lower_mark_eV": -5.8, "upper_mark_eV": -0.2}, "Ir 5d": {"electrons_per_atom": 8.1, "centre_eV": -2.29, "lower_mark_eV": -3.7, "upper_mark_eV": -1.0}, "Ag 4d": {"electrons_per_atom": 9.7, "centre_eV": -5.35, "lower_mark_eV": -5.8, "upper_mark_eV": -4.8}, "In 5s": {"electrons_per_atom": 1.2, "centre_eV": -5.85, "lower_mark_eV": -7.9, "upper_mark_eV": -2.2}, "In 5p": {"electrons_per_atom": 2.4, "centre_eV": -2.46, "lower_mark_eV": -5.8, "upper_mark_eV": -0.3}}, "states_at_the_fermi_level_per_eV_per_atom": 0.7, "mean_states_per_eV_per_atom_in_ranges_from_the_fermi_level": {"−1.5 to 0 eV": 0.61, "−0.3 to 0 eV": 0.87, "0 to 0.3 eV": 0.61, "0 to 1.5 eV": 0.45}, "shares_at_the_fermi_level_percent": {"Y 4d": 44, "In 5p": 32, "Ir 5d": 9, "Ag 4d": 2, "In 5s": 1, "the rest": 12}, "states_at_the_fermi_level_per_eV_per_atom_of_its_element": {"Y 4d": 0.94, "Ir 5d": 0.58, "Ag 4d": 0.052, "In 5s": 0.021, "In 5p": 0.67}}, "ground_state": {"method": "r²SCAN", "program": "our DFT code", "energy_above_hull_meV_per_atom": 25, "magnetic_order": "none"}, "notes_on_the_results": {"notes": ["Within 1.5 eV of the Fermi level the density of states, per eV and atom and averaged over about 0.1 eV, is highest (0.94) at −0.15 eV. It stays above half of that from −0.93 to +0.47 eV. Within 1.5 eV of the Fermi level it is lowest (0.25) at +1.10 eV."]}, "run_times": {"this_property": ["Our DFT code, r²SCAN single point with density of states (9 atoms, 324 k-points, 1,600-point k-mesh for the density of states): 26 s on 16 vCPUs (AMD EPYC)."]}}